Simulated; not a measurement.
{"formula": "C8H14CoO12", "space_group": "P-1", "property": "refractive index and optical absorption", "method": {"name": "r²SCAN+U+rVV10 by independent particles, moved to HSE06's gap, without excitons, local fields, phonons or spin–orbit coupling", "program": "dft", "known_error": "We have no test on magnets, and in our tests on 54 other crystals with direct gaps over 1.2 eV, it missed the refractive index measured below the gap by 3% on average."}, "notes": ["In a magnet one shift for all transitions is crude, and those within an ion's own shell, which colour many such crystals, are missing.", "The onsets share the error of HSE06's gap. In our tests on 44 magnetic insulators of 3d metals, HSE06 missed the measured gap, mostly an edge of absorption, by 0.7 eV on average, and was usually too wide.", "The remaining notes are on the crystal's structure and ground state.", "In our tests on oxides, the gap in r²SCAN with a U missed measured ones by 0.5 eV on average, and was about as often too wide as too narrow.", "r²SCAN+U+rVV10 can choose the wrong magnetic order, or give one to a crystal that really has none."], "caution": "Some of these results are doubtful; see the notes after them.", "values": {"refractive_index_at_long_wavelengths": 1.69, "electronic_permittivity": 2.86, "refractive_index_at_589_nm": 1.73, "refractive_index_at_589_nm_by_polarisation": {"at 37° from b": 1.51, "at 35° from a": 1.68, "at 35° from c": 1.98}, "birefringence_at_long_wavelengths": 0.413, "birefringence_at_589_nm": 0.474, "abbe_number": 22, "onset_of_direct_absorption_at_1_per_μm_eV": 3.19, "onset_above_band_gap_eV": 0.05, "onset_of_direct_absorption_at_10_per_μm_eV": 4.61, "direct_absorption_at_589_nm_per_μm": 0, "efficiency_of_an_ideal_solar_cell_0.5_μm_thick_by_direct_absorption_percent": 2.3}, "structure": {"cell": {"a": 5.053, "b": 7.164, "c": 9.045, "alpha": 107.29, "beta": 106.59, "gamma": 90.17}, "sites": [["Co", "1a", 0, 0, 0], ["H", "2i", 0.2069, 0.7484, 0.2969], ["H", "2i", 0.2127, 0.3475, 0.013], ["H", "2i", 0.2887, 0.3867, 0.5394], ["H", "2i", 0.3382, 0.7353, 0.0303], ["H", "2i", 0.3216, 0.3247, 0.1881], ["H", "2i", 0.3542, 0.9151, 0.5763], ["H", "2i", 0.5182, 0.9321, 0.1379], ["C", "2i", 0.0223, 0.8256, 0.654], ["C", "2i", 0.0774, 0.7252, 0.3683], ["C", "2i", 0.1596, 0.8221, 0.528], ["C", "2i", 0.1696, 0.4151, 0.7328], ["O", "2i", 0.1429, 0.9391, 0.7947], ["O", "2i", 0.2018, 0.486, 0.8799], ["O", "2i", 0.2031, 0.2786, 0.3808], ["O", "2i", 0.2536, 0.2526, 0.0732], ["O", "2i", 0.3369, 0.86, 0.1123], ["O", "2i", 0.3456, 0.465, 0.6671]], "relaxed_in": "r²SCAN+U+rVV10 (U = 2.3 eV on Co)", "starting_structure": "a measured one from the Crystallography Open Database"}, "ground_state": {"method": "r²SCAN+U+rVV10", "program": "dft", "energy_above_hull_meV_per_atom": 120, "magnetic_order": "ferromagnetic", "kind_of_order_is_decided_in_this_method": false}, "notes_on_the_results": {"notes": ["Every transition is moved up by 0.88 eV, which makes the least direct gap 3.15 eV, as in HSE06. That is also its band gap, to within 0.02 eV.", "The transition across r²SCAN+U+rVV10's least direct gap, at Γ, is forbidden or nearly so: its Kane energy 2|p|²/m is under 0.01 eV. The first transition at that point whose mean Kane energy is 1 eV or more lies 1.51 eV higher.", "Some polarisation reaches 1 per μm at 3.16 eV, but from 3.94 to 4.37 eV none does, and only at 4.58 eV do they all. The first polarisation lies at 43° from c and the last at 18° from b, 81° apart. In between, the strongest absorption falls back to 0.46 per μm, at 3.98 eV.", "Up to 10 eV, the mean ε₂, smoothed by 0.1 eV, has peaks of 0.20 at 3.3 eV, 3.0 at 4.8 eV and 1.8 at 8.5 eV.", "Sunlight (AM1.5G) offers 1.2 mA/cm² above the band gap of 3.14 eV, of which a film 500 nm thick on a mirror, with no reflection at its front, absorbs 0.9. With only the radiative loss of a perfect absorber with that gap, a film's efficiency would be 2.3%.", "A weaker band lies below the main absorption, and the onset at 1 per μm may be either's.", "The remaining notes are on the crystal's structure and ground state.", "Its volume ends 7% smaller than in the measured structure from which it began. The calculation leaves out thermal and zero-point expansion.", "The magnetic order is undecided, since the lowest states are too close to rank with confidence."]}, "run_times": {"this_property": ["HSE06 single point with band energies (35 atoms, 36 k-points, bands at 6 k-points, spin-polarised): 80 s on 16 vCPUs (AMD EPYC).", "r²SCAN+U+rVV10 single point with independent-particle optics (35 atoms, 160 k-points, 152 bands, k·p interpolation between the k-points, spin-polarised): 93 s on 16 vCPUs (AMD EPYC).", "r²SCAN+U+rVV10 single point with independent-particle optics (35 atoms, 160 k-points, 1 k-point for the optics, 50 empty bands, spin-polarised): 2.7 min on 16 vCPUs (AMD EPYC).", "Together these used 89 vCPU-minutes."]}}